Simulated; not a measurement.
{"step": "SiClOCH3* → SiOCH3* + Cl*", "face": "NbSi₂(10-12)", "about": "Part of a network of reactions for the thermal atomic layer deposition of NbSi2 on itself. The slab was cut from the crystal at rev-vdW-DF2's lattice (a = 4.810, c = 6.607 Å), and is 7.6 Å thick, with its lowest 52% of atoms held and Si outermost. In rev-vdW-DF2 it had the lowest surface energy, by only 1 to 3%, of 24 endings of 6 low-index faces that aren't polar, each in its smallest cell, at chemical potentials midway between those of the film's equilibria with its two neighbouring solids. In rev-vdW-DF2's tests of this slab with Cl, CO and an adatom, a finer k-mesh than the energies' moved an energy of adsorption by up to 0.006 eV (0.5%), a wider cell (where the site was the same) by 0.01 eV (1.0%), and more held layers by 0.03 eV (2.5%), where the percentages are of those energies' mean size.", "method": "Plane-wave PAW DFT in our DFT code. rev-vdW-DF2 made the structures and vibrations, from starts that learned potentials proposed, and r²SCAN+rVV10, optB88-vdW and RPBE are single points on those structures. optB88-vdW is close kin to rev-vdW-DF2, so their agreement shows little, and RPBE has no dispersion, so it binds large fragments too weakly. A star marks what is adsorbed. Each fragment is alone in its cell on a clean face, where a film that grows is crowded and rough. Energies are electronic, with no zero-point energy unless they say so. The slab is Nb27Si60, with its lowest 45 atoms held, in a cell of 1.53 nm² by 25 Å, with a dipole correction. Its k-mesh is 2×2 shifted for structures and 3×3 shifted for energies, which are extrapolated from a Gaussian smearing of 0.2 eV. Each energy had a search for lower electronic states. rev-vdW-DF2's also tested for a magnet, and the other methods have spin only where it found one. Wavenumbers are with the slab held still, so by the reduced mass the stretch of a bond to one of its atoms is too low, by up to about half where that atom is much the lighter. Reactants and products are each at their lowest found, and apart, from runs that aren't among those timed here. Atoms count as bonded within 1.22 times the sum of their covalent radii plus 0.1 Å, and hollows of different stacking aren't told apart.", "search": "The learned potential PET-MAD began 18 scans and 40 guesses with the bonds half made, and refined the lowest, which it also tried at 24 other places. Another learned potential climbed from 32 copies of the lowest tops. DFT tried 3 of the lowest paths, and a lower one may exist. Moves between sites and conformers are taken to be faster than the step. One calculator jumped between all these structures, which is the likely cause of any warning on its trajectory's energy.", "known_errors": ["Against 15 barriers of small molecules on Ru, Rh, Ir and NiAl, derived from measurements (three are those of functionals that match molecular beams, one of them RPBE), the mean absolute error was 0.41 eV (46% of the mean size) in rev-vdW-DF2, 0.50 (55%) in r²SCAN+rVV10, 0.35 (39%) in optB88-vdW and 0.16 (18%) in RPBE. On average rev-vdW-DF2 put the 7 from the gas 0.56 eV (77%) too low, the 5 splittings on the surface 0.29 eV (31%) too low and the 3 recombinations 0.28 eV (22%) too high. In rev-vdW-DF2, 29 differences between them of over 0.2 eV (0.87 on average) were 58% off, and 86% had the right sign. So rev-vdW-DF2 missed our pass mark (0.2 eV and 25%, with differences under 50% off and 85% right in sign). RPBE met it. Trends between faces are barely tested. No measured case had a halogen, a precursor or a large ligand, or was on Mo or a silicide.", "A random 162 steps were searched again on PET-MAD alone, about three times as hard and from another seed. In rev-vdW-DF2 its top was over 0.1 eV lower (about 14% of a typical barrier) in 24, and that much higher in 11. Only 10 of the lower ones were converged saddles that lead to the products, and those were at most 0.5 eV lower.", "As a test of the program alone, VASP made r²SCAN+rVV10 single points on the same structures for 1099 steps of smaller fragments without spin. Its barriers differed from our DFT code's by a mean 0.004 eV (0.6% of their mean size), and by at most 0.03."], "outcome": "The top is a saddle that was converged on DFT's forces, with a negative curvature along its mode. DFT relaxations from its two sides gave the structures before and after it. Those could stop at 0.05 eV/Å, so either may be a shelf and no true minimum.", "top_above_the_reactants_eV": {"rev-vdW-DF2": 0.47, "r²SCAN+rVV10": 0.52, "optB88-vdW": 0.52, "RPBE": 0.42, "range": "0.10 eV, 21% of their mean size (0.05 eV without RPBE)"}, "reaction_energy_eV": {"rev-vdW-DF2": -0.59, "r²SCAN+rVV10": -0.65, "optB88-vdW": -0.48, "RPBE": -0.72, "range": "0.24 eV, 39% of their mean size (0.17 eV without RPBE)", "signs": "agree"}, "rates": {"about": "By transition-state theory, at kT/h over the highest in free energy of the top and the two sides, with no tunnelling, diffusion or count of equivalent paths. Where two fragments meet, a constant is per site, and is to be multiplied by both coverages. The adsorbate's atoms vibrate harmonically on a rigid slab, with imaginary modes and those under 50 cm⁻¹ raised to that, which understates the entropy of what is loosely bound.", "°C": [200, 300, 400], "forward": {"rev-vdW-DF2_zero_point_change_to_the_top_eV": -0.03, "rev-vdW-DF2_prefactor_over_the_top_at_300_°C_per_s": "1.7e+13", "log10_rate_constant_per_s": {"rev-vdW-DF2": [8.4, 9.3, 9.9], "r²SCAN+rVV10": [8.0, 8.9, 9.6], "optB88-vdW": [7.9, 8.9, 9.5], "RPBE": [9.0, 9.8, 10.3], "range": [1.1, 0.9, 0.8], "range_without_RPBE": [0.5, 0.4, 0.4]}}, "backward": {"rev-vdW-DF2_zero_point_change_to_the_top_eV": -0.01, "rev-vdW-DF2_prefactor_over_the_top_at_300_°C_per_s": "4.6e+12", "log10_rate_constant_per_s": {"rev-vdW-DF2": [1.4, 3.4, 4.8], "r²SCAN+rVV10": [0.4, 2.5, 4.0], "optB88-vdW": [2.0, 3.9, 5.2], "RPBE": [0.6, 2.7, 4.2], "range": [1.6, 1.4, 1.2], "range_without_RPBE": [1.6, 1.4, 1.2]}}}, "in_rev-vdW-DF2": {"apart": {"SiClOCH3*": "O to 1 Nb; Si to 2 Nb and 1 Si", "SiOCH3*": "Si to 2 Nb and 2 Si", "Cl*": "Cl to 1 Nb and 1 Si"}, "along_the_path": {"before": {"eV_against_the_top_on_the_structures_mesh": -0.2, "parting_Si6–Cl7_Å": 2.2, "bonded": "Si to 1 Nb and 1 Si; Cl to 1 Nb"}, "top": {"eV_against_the_top_on_the_structures_mesh": 0.0, "parting_Si6–Cl7_Å": 2.54, "bonded": "Si to 2 Nb and 1 Si; Cl to 1 Nb and 1 Si"}, "after": {"eV_against_the_top_on_the_structures_mesh": -1.01, "parting_Si6–Cl7_Å": 5.72, "bonded": "Si to 2 Nb and 2 Si; Cl to 1 Nb and 1 Si"}}, "at_the_top": {"bonds_to_the_slab_Å": {"Si6–Si(s)": [2.42], "Si6–Nb(s)": [2.46, 3.18], "Cl7–Si(s)": [2.44], "Cl7–Nb(s)": [2.67]}, "own_bonds_Å": {"C1–H2": 1.1, "C1–H3": 1.1, "C1–H4": 1.1, "C1–O5": 1.44, "O5–Si6": 1.63, "Si6–Cl7": 2.54}, "bader_charge_e": -0.44, "bader_charges_e": {"C1": 0.48, "H2": 0.03, "H3": 0.03, "H4": 0.04, "O5": -1.35, "Si6": 0.99, "Cl7": -0.65}, "work_function_eV": {"clean": 4.98, "with_it": 4.45}, "d_band_centre_of_the_bonded_atoms_when_clean_eV": 0.62, "largest_move_of_a_slab_atom_Å": 0.22, "wavenumbers_cm-1": "87i 50 62 80 101 116 154 179 200 230 308 756 1071 1135 1153 1428 1441 1446 2934 3003 3040", "structure_Å": "C1 0.00 0.00 3.73; H2 0.99 0.27 3.33; H3 -0.02 -1.07 3.96; H4 -0.21 0.58 4.63; O5 -1.02 0.32 2.77; Si6 -1.08 -0.05 1.18; Cl7 -1.23 -2.54 1.67; Nb(s) -1.45 0.54 -1.18; Nb(s) -0.03 -2.38 -0.71; Si(s) 1.07 0.01 0.06; Si(s) -2.40 -3.63 -0.16"}}, "run_times": ["a search for a fragment's poses with the learned potential PET-MAD (94 atoms): 722 s on 16 vCPUs (AMD EPYC).", "a search for a step's saddles with the learned potential PET-MAD (94 atoms): 811 s on 16 vCPUs (AMD EPYC).", "rev-vdW-DF2 search for a saddle and its ends in our DFT code, with the learned potential PET-MAD choosing the steps (94 atoms): 1,103 s on 16 vCPUs (AMD EPYC).", "rev-vdW-DF2 relaxation of a slab in our DFT code (87 atoms): 33 s on 16 vCPUs (AMD EPYC).", "rev-vdW-DF2 single point on a slab in our DFT code, with a search for lower electronic states, 3 runs (87 to 94 atoms): 16 to 404 s each on 16 vCPUs (AMD EPYC, Intel Xeon).", "r²SCAN+rVV10 single point on a slab in our DFT code, with a search for lower electronic states, 2 runs (87 to 94 atoms): 89 to 393 s each on 16 vCPUs (AMD EPYC, Intel Xeon).", "optB88-vdW single point on a slab in our DFT code, with a search for lower electronic states, 2 runs (87 to 94 atoms): 48 to 159 s each on 16 vCPUs (AMD EPYC, Intel Xeon).", "RPBE single point on a slab in our DFT code, with a search for lower electronic states, 2 runs (87 to 94 atoms): 24 to 204 s each on 16 vCPUs (AMD EPYC, Intel Xeon).", "searches for saddles and their ends with a learned potential, and not DFT (94 atoms): 25 s on one shared H100.", "rev-vdW-DF2 force constants of an adsorbate by finite differences in our DFT code, 2 runs (94 atoms): 357 to 386 s each on 16 vCPUs (AMD EPYC, Intel Xeon)."]}